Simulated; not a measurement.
{"formula": "SrGeO3", "space_group": "C2/c", "property": "spin–orbit splittings at the band edges", "method": {"name": "r²SCAN with spin–orbit coupling", "program": "dft", "known_error": "In our tests on 11 semiconductors with no atom heavier than tellurium, r²SCAN's split-off energies were typically 5% under the measured ones (in Carrier and Wei, arXiv:cond-mat/0403409), while its gaps are usually too narrow, and its spin splittings have had only one test against measurement (Sakano et al., arXiv:1205.3005)."}, "notes": ["The bands, and so the gap, were made self-consistent with spin–orbit coupling, with no atom moved.", "The crystal has an inversion, which with time reversal keeps every level twofold, so no band's spins are split.", "Coordinates of k are in the reciprocal axes of the conventional cell.", "The remaining notes are on the crystal's structure and ground state.", "A crystal with this formula and space group has been made, but this one began from another, predicted structure, and needn't have the same arrangement of atoms.", "The gap in r²SCAN is typically 20 to 30% too narrow, by our tests."], "caution": "The crystal's structure or ground state is in some doubt; see the notes after the results.", "structure": {"cell": {"a": 10.736, "b": 10.325, "c": 5.53, "beta": 100.53}, "sites": [["Sr", "4e", 0, 0.1006, 0.25], ["Sr", "4e", 0, 0.6793, 0.25], ["Ge", "8f", 0.2153, 0.4084, 0.2611], ["O", "8f", 0.122, 0.1009, 0.6764], ["O", "8f", 0.1314, 0.2732, 0.1574], ["O", "8f", 0.1552, 0.4699, 0.5265]], "relaxed_in": "r²SCAN", "starting_structure": "a calculated one from the Alexandria database"}, "values": {"r²SCAN_gap_without_the_coupling_eV": 3.76, "r²SCAN_gap_with_the_coupling_eV": 3.76, "valence_top_at": "zone-boundary point k = (1, 0, 0)", "conduction_bottom_at": "Γ", "valence_spin_splitting_meV": 0, "valence_spin_splitting_coefficient_α_eV_Å": 0, "conduction_spin_splitting_meV": 0, "conduction_spin_splitting_coefficient_α_eV_Å": 0}, "measured": ["Measured on SrGeO3 (cubic perovskite, Pm-3m): band gap 2.7 eV."], "ground_state": {"method": "r²SCAN", "program": "dft", "energy_above_hull_meV_per_atom": 49, "magnetic_order": "none"}, "notes_on_the_results": {"notes": ["Without the coupling, neither edge is a threefold level that lies clear of the other bands, so no split-off energy is given.", "The remaining notes are on the crystal's structure and ground state.", "The crystal lies 49 meV per atom above another structure of this formula, a measured one (COD 1530475) in space group P-1."]}, "run_times": {"this_property": ["r²SCAN+SOC single point with band energies (20 atoms, 30 k-points, with a search for the band edges over many further k-points): 18 s on 16 vCPUs (AMD EPYC)."]}}